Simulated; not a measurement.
{"formula": "Zr4IrSi", "space_group": "P4/mcc", "property": "electric field gradients and quadrupole couplings", "method": {"name": "r²SCAN", "program": "dft", "known_error": "These runs use's own PAW data, which differ from the ground state's."}, "notes": ["The gradients are for atoms at rest. Vzz is the tensor's principal value of largest size. A coupling is the size of eQVzz/h, for the isotope's tabulated quadrupole moment Q (Stone, IAEA, INDC(NDS)-0833, 2021).", "Spin–orbit coupling is left out, which can move the gradients at and beside Ir. In our tests it moved some heavy elements' by next to nothing, and Bi's in Bi₂Se₃ by over half."], "caution": "Some of these results are doubtful; see the notes after them.", "structure": {"cell": {"a": 6.57, "c": 5.533}, "sites": [["Zr", "8m", 0.1616, 0.3351, 0], ["Ir", "2a", 0, 0, 0.25], ["Si", "2c", 0.5, 0.5, 0.25]], "relaxed_in": "r²SCAN", "starting_structure": "a calculated one from the Alexandria database"}, "values": {"sites": {"Zr": {"Vzz_1e21_V_per_m2": 6.75, "asymmetry": 0.71, "isotope": "91Zr", "quadrupole_coupling_size_MHz": 28.7, "highest_NQR_line_MHz": 7.97}, "Ir": {"Vzz_1e21_V_per_m2": -29.3, "asymmetry": 0.0, "Vzz_axis": "along c (towards a neighbouring Ir)", "isotope": "191Ir", "quadrupole_coupling_size_MHz": 579, "highest_NQR_line_MHz": 289}, "Si": {"Vzz_1e21_V_per_m2": 5.1, "asymmetry": 0.0}}}, "ground_state": {"method": "r²SCAN", "program": "dft", "energy_above_hull_meV_per_atom": 76, "magnetic_order": "none"}, "notes_on_the_results": {"notes": ["By Löwdin's projections in the DFT code, Ir's d orbitals hold 8.00 electrons, and dxy + dx²−y² − (dxz + dyz)/2 − dz² is +0.07, with z along the axis of Vzz. These counts move charge from anions to cations, so they compare only between sites with like neighbours, and to about 0.03 electron. A positive imbalance makes Vzz more positive, but uneven p orbitals, which aren't counted, often outweigh it.", "The gradient at Ir is less sure than the known error says.", "At Zr and Si, a coarser mesh of k-points may change the gradient by up to a quarter, or by 0.04 × 10²¹ V/m² where it is small."]}, "run_times": {"this_property": ["r²SCAN single point with electric field gradients (12 atoms, 768 k-points): 50 s on 4 vCPUs (Intel Xeon).", "r²SCAN single point with electric field gradients on a coarser k-mesh as a check (12 atoms, 360 k-points): 24 s on 4 vCPUs (Intel Xeon).", "r²SCAN single point (12 atoms, 360 k-points): 22 s on 4 vCPUs (AMD EPYC).", "Together these used 6.4 vCPU-minutes."]}}